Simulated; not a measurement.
{"formula": "NdSe2", "space_group": "P2_1/c", "property": "effective masses", "method": {"name": "r²SCAN+rVV10 without spin–orbit coupling or phonons, as the bare bands' conductivity masses, averaged over each edge's carriers at 300 K", "program": "Our DFT code and BoltzTraP2 26.3.1"}, "notes": ["A carrier's mass is the harmonic mean over directions.", "The distance to the next band is the least at one k-point, among the states within 0.1 eV of the edge.", "Real 4f levels, which are left out, can lie within the gap, and then take the place of a band edge.", "Spin–orbit coupling splits a degenerate valence top, and can make the holes' density-of-states mass lighter.", "Coordinates of k are in the reciprocal axes of the conventional cell.", "The remaining notes are on the crystal's structure and ground state.", "Nd is calculated as trivalent, with its 4f electrons held in the core, so their moment and levels are left out. Its PAW file is pslibrary's, regenerated with an added f projector that was set by agreement with VASP."], "caution": "Some of these results are doubtful; see the notes after them.", "structure": {"cell": {"a": 8.479, "b": 4.178, "c": 8.383, "beta": 90.11}, "sites": [["Nd", "4e", 0.2255, 0.2216, 0.3733], ["Se", "4e", 0.1318, 0.7434, 0.1252], ["Se", "4e", 0.498, 0.6826, 0.3822]], "relaxed_in": "r²SCAN+rVV10", "starting_structure": "a calculated one from the Materials Project"}, "values": {"electron_mass_mₑ": 0.37, "electron_masses_by_direction_mₑ": {"along c": 0.31, "along b": 0.31, "along a": 0.59}, "electron_density_of_states_mass_mₑ": 0.38, "effective_density_of_conduction_states_at_300_K_per_cm3": 5.8e+18, "conduction_bottom_at": "Γ", "distance_to_the_next_conduction_band_eV": 0.89, "hole_mass_mₑ": 0.19, "hole_masses_by_direction_mₑ": {"along c": 0.096, "along b": 0.2, "along a": 8.5}, "hole_density_of_states_mass_mₑ": 1.7, "effective_density_of_valence_states_at_300_K_per_cm3": 5.5e+19, "valence_top_at": "zone-boundary point k = (0.5, 0.5, −0.5)", "distance_to_the_next_valence_band_eV": 0.0}, "ground_state": {"method": "r²SCAN+rVV10", "program": "our DFT code", "energy_above_hull_meV_per_atom": 0, "magnetic_order_without_4f_moments": "none"}, "notes_on_the_results": {"notes": ["Two bands meet at the valence top.", "The gap of these bands, 0.15 eV, is well under HSE06's, 0.43, so a light band's mass is probably too light.", "The remaining notes are on the crystal's structure and ground state.", "Learned potentials relaxed some other structures of this formula and put them higher, and DFT didn't calculate them, so one may still be lower.", "In r²SCAN+rVV10, a gap as narrow as this crystal's is often half the real one, or less."], "on_the_method": {"known_error": "These bands' gap is far from HSE06's, which our tests don't cover, and a light band's mass can then be off by a factor of two or more."}}, "run_times": {"this_property": ["Our DFT code, r²SCAN+rVV10 single point with band energies, 6 runs (12 atoms, 72 k-points): from 11 s (bands at 59 k-points) to 25 s (bands at 274 k-points) on 16 vCPUs (AMD EPYC), summing to 1.8 min.", "Our DFT code, r²SCAN+rVV10 single point with band energies (12 atoms, 72 k-points, bands at 1 k-point): 12 s on 4 vCPUs (AMD EPYC).", "BoltzTraP2, band interpolation and Boltzmann transport (12 atoms, 3 bands, 813 irreducible k-points): 25 s on 4 vCPUs (Intel Xeon).", "Together these used 31 vCPU-minutes."]}}